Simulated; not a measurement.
{"formula": "YNi6P4", "space_group": "P-6m2", "property": "Bader charges", "method": {"name": "r²SCAN, with Bader's analysis of the density", "program": "our DFT code", "known_error": "In our tests on over 100 crystals, our DFT code's and VASP's mean charges of an element differed by 0.01 e in the median, and by about 0.3 e at most, in perchlorates, where our DFT code's match a calculation with all the electrons."}, "notes": ["Sites are numbered by element in the order of the structure's list, and are given only where an element's atoms differ by 0.05 e or more.", "A Bader charge is not an oxidation state: in a salt it's usually smaller, and in an alloy it also counts how the atoms share the space.", "Our own script averages the atoms' charges, and gives any maximum of the density on a bond between two like atoms of a non-metal or metalloid to those atoms.", "Electrons between the atoms, as in an electride, count as an atom's unless the density has a maximum there."], "structure": {"cell": {"a": 6.564, "c": 3.595}, "sites": [["Y", "1a", 0, 0, 0], ["Ni", "3j", 0.5368, 0.4632, 0], ["Ni", "3k", 0.2031, 0.7969, 0.5], ["P", "1c", "1/3", "2/3", 0], ["P", "3k", 0.8107, 0.1893, 0.5]], "relaxed_in": "r²SCAN", "starting_structure": "a calculated one from the Alexandria database"}, "values": {"mean_charges_e": {"Y": 1.71, "Ni": 0.13, "P": -0.62}, "charges_of_unlike_sites_e": {"Ni1": 0.22, "Ni2": 0.04, "P1": -0.56, "P2": -0.65}, "mean_basin_volumes_Å3": {"Y": 13.2, "Ni": 10.5, "P": 14.5}}, "ground_state": {"method": "r²SCAN", "program": "our DFT code", "energy_above_hull_meV_per_atom": 72, "magnetic_order": "none"}, "run_times": {"this_property": ["Our DFT code, r²SCAN single point with Bader charges (11 atoms, 896 k-points): 40 s on 4 vCPUs (AMD EPYC)."]}}